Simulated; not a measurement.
{"formula": "AcGeIrO6", "space_group": "P-31c", "property": "orbital make-up of the electronic states", "method": {"name": "r²SCAN, with Löwdin's projections of the states", "program": "our DFT code", "known_error": "In our tests on 61 crystals, our DFT code and VASP agreed within 0.05 eV on a centre and 1 point on a share nine times in ten, but another choice of orbitals often changes a share by 10 to 60% of itself, and typically moves a centre by 0.1 eV, or by 0.3 for an early metal's d and 0.7 for a metal's p."}, "notes": ["Our DFT code projects the states on free atoms' orbitals, made orthogonal by Löwdin's method, and our own script averages over energy, so counts and shares are approximate.", "A shell's centre is the mean energy of the middle 80% of its filled states, over all its element's atoms, and its marks are the means around their 10% and 90% points. Its count includes its share of the bonds, so a formally empty shell has one too.", "What a shell has below the lowest energy that is counted, as in the 2s bands of N, O and F, is left out, so its count can be short.", "Energies are from the valence-band top, and states are counted down to −12 eV, or −17 for Ge 4s. A shell may have gaps between its marks, so its centre is a mean and needn't be a level. Weight in a distant band can pull a mark far out, and the centre too.", "The shares of the highest filled and the lowest empty state are means over any states that are degenerate with them. Those within 0.3 eV can differ, since a flatter band nearby can outweigh that state.", "The rest of the states lies in shells that aren't named, such as most elements' outer s, or in no orbital, as between the atoms. Most metals' empty p shells aren't projected on, so their neighbours' counts and shares take in part of that weight.", "The d shell of Ac is wide enough to take in part of the neighbours' states, so its weight in the filled states can be too high.", "The f shell of Ac is empty in the free atom, so its count is mixed in from other states, and its weight in the filled states depends much on the projection.", "These states are calculated without spin–orbit coupling, which would split Ir 5d, and could mix or swap the make-up of the band edges.", "The remaining notes are on the crystal's structure and ground state.", "The ground state's two gaps alone don't show whether spin–orbit coupling has inverted the bands.", "With spin–orbit coupling a gap in r²SCAN is usually too narrow, unless the bands are inverted, so it needn't be nearer the real one than the gap without.", "The magnetic orders were compared without spin–orbit coupling, which is strong on Ir, and can change which is lowest.", "r²SCAN can choose the wrong magnetic order, or give one to a crystal that really has none."], "caution": "The crystal's structure or ground state is in some doubt; see the notes after the results.", "structure": {"cell": {"a": 5.138, "c": 10.731}, "sites": [["Ac", "2b", 0, 0, 0], ["Ge", "2c", "1/3", "2/3", 0.25], ["Ir", "2d", "2/3", "1/3", 0.25], ["O", "12i", 0.0091, 0.386, 0.1497]], "relaxed_in": "r²SCAN", "starting_structure": "a calculated one from the Alexandria database"}, "values": {"filled_shells": {"Ac 6d": {"electrons_per_atom": 0.9, "centre_eV": -4.27, "lower_mark_eV": -6.9, "upper_mark_eV": -1.9}, "Ac 5f": {"electrons_per_atom": 0.4, "centre_eV": -3.68, "lower_mark_eV": -6.6, "upper_mark_eV": -1.6}, "Ge 4s": {"electrons_per_atom": 0.6, "centre_eV": -8.24, "lower_mark_eV": -9.1, "upper_mark_eV": -3.7}, "Ge 4p": {"electrons_per_atom": 0.9, "centre_eV": -5.73, "lower_mark_eV": -7.2, "upper_mark_eV": -2.9}, "Ir 5d": {"electrons_per_atom": 6.3, "centre_eV": -4.39, "lower_mark_eV": -7.1, "upper_mark_eV": -0.5}, "O 2p": {"electrons_per_atom": 4.8, "centre_eV": -3.89, "lower_mark_eV": -6.9, "upper_mark_eV": -1.8}}, "shares_within_0.3_eV_of_the_valence_band_top_percent": {"Ir 5d": 53, "O 2p": 42, "Ac 6d": 1, "Ge 4p": 1, "Ge 4s": 1, "Ac 5f": 1, "the rest": 2}, "shares_within_0.3_eV_of_the_conduction_band_bottom_percent": {"Ir 5d": 55, "O 2p": 38, "Ac 6d": 2, "Ac 5f": 1, "Ge 4p": 1, "Ge 4s": 1, "the rest": 2}, "shares_of_the_highest_filled_state_percent": {"Ir 5d": 52, "O 2p": 44, "Ac 6d": 1, "Ge 4p": 1, "Ac 5f": 1, "the rest": 1}, "shares_of_the_lowest_empty_state_percent": {"Ir 5d": 57, "O 2p": 35, "Ac 6d": 2, "Ge 4p": 1, "Ge 4s": 1, "Ac 5f": 1, "the rest": 2}}, "ground_state": {"method": "r²SCAN", "program": "our DFT code", "energy_above_hull_meV_per_atom": 15, "magnetic_order": "antiferromagnetic"}, "notes_on_the_results": {"notes": ["The remaining notes are on the crystal's structure and ground state.", "Without a U, the gap in r²SCAN of a compound with moments on an open d shell can be several times too narrow.", "By the formula's charges, its Ir has four 5d electrons, and in an octahedron spin–orbit coupling usually leaves such an ion with no moment (J = 0). So the real crystal may well have no moments on Ir, and no order of them. In our tests K₂OsBr₆ and Ba₂YIrO₆ kept their moments even with the coupling, though both are really non-magnetic (Warzanowski et al., doi:10.1103/PhysRevB.108.125120, 2023; and Hammerath et al., arXiv:1707.06027, 2017)."]}, "run_times": {"this_property": ["Our DFT code, r²SCAN single point with density of states (18 atoms, 147 k-points, 1,014-point k-mesh for the density of states, spin-polarised): 2.3 min on 16 vCPUs (Intel Xeon)."]}}